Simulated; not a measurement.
{"formula": "Ba2CaCuFe2F14", "space_group": "C2/c", "property": "infrared spectrum", "method": {"name": "r²SCAN+U (U = 2.5 eV on Fe), from the harmonic vibrations at Γ and the Born charges, with those charges from Berry phases, and with the electronic permittivity in HSE06", "program": "dft", "known_error": "In our tests of r²SCAN on 200 measured infrared and Raman lines of 41 crystals, half of the frequencies were within 1.6% and nine in ten within 7%, soft ones worst, but no intensity was compared with a measurement; none of those tests was on a magnet."}, "notes": ["In our tests HSE06's electronic permittivity was 5% below the measured one in MnO, and 7 to 25% below PBEsol+U's in four oxides.", "By symmetry, the optical modes are 28Ag + 29Bg, seen in Raman spectra alone; and 30Au + 30Bu, seen in infrared spectra alone.", "Only a few kinds of bond are examined in naming a mode's motion, so it may also stretch others.", "The lines are at their harmonic, transverse frequencies. Stability away from Γ wasn't calculated. Intensities are areas, averaged over directions and for a mole of the formula as it's written. A relative one has the largest as 100, and is null where symmetry forbids the line. Brackets give the direction of the field that is absorbed. Only the main shares of the kinetic energy are given.", "The remaining notes are on the crystal's structure and ground state.", "r²SCAN+U can choose the wrong magnetic order, or give one to a crystal that really has none."], "caution": "Some of these results are doubtful; see the notes after them.", "structure": {"cell": {"a": 13.799, "b": 5.367, "c": 14.798, "beta": 91.51}, "sites": [["Ba", "8f", 0.1902, 0.4293, 0.1223], ["Ca", "4e", 0, 0.9173, 0.25], ["Cu", "4a", 0, 0, 0], ["Fe", "8f", 0.1202, 0.4722, 0.3761], ["F", "8f", 0.0095, 0.4279, 0.6551], ["F", "8f", 0.0513, 0.0649, 0.1157], ["F", "8f", 0.0838, 0.2892, 0.4835], ["F", "8f", 0.1225, 0.2008, 0.2907], ["F", "8f", 0.1369, 0.2348, 0.9547], ["F", "8f", 0.159, 0.302, 0.7774], ["F", "8f", 0.2465, 0.0905, 0.5953]], "relaxed_in": "r²SCAN+U (U = 2.5 eV on Fe)", "starting_structure": "a measured one from the Crystallography Open Database"}, "values": {"infrared_active_lines": 60, "strongest_line_cm-1": 506, "its_intensity_km_per_mol": 756, "total_intensity_km_per_mol": 5398, "highest_polar_longitudinal_frequency_cm-1": 589, "lines": [{"frequency_cm-1": 45, "symmetry": "Au (∥ b)", "relative_intensity": 0, "raman_active": false, "kinetic_energy": "F 38%, Ba 36%, Cu 16%"}, {"frequency_cm-1": 48, "symmetry": "Ag", "relative_intensity": null, "raman_active": true, "kinetic_energy": "Ba 67%, F 20%"}, {"frequency_cm-1": 52, "symmetry": "Bg", "relative_intensity": null, "raman_active": true, "kinetic_energy": "Ba 50%, F 28%"}, {"frequency_cm-1": 53, "symmetry": "Bu (⊥ b)", "relative_intensity": 1, "raman_active": false, "kinetic_energy": "Ba 43%, F 34%"}, {"frequency_cm-1": 61, "symmetry": "Bg", "relative_intensity": null, "raman_active": true, "kinetic_energy": "Ba 61%, F 36%"}, {"frequency_cm-1": 64, "symmetry": "Bu (⊥ b)", "relative_intensity": 7, "raman_active": false, "kinetic_energy": "F 50%, Ba 38%"}, {"frequency_cm-1": 65, "symmetry": "Ag", "relative_intensity": null, "raman_active": true, "kinetic_energy": "F 55%, Ba 37%"}, {"frequency_cm-1": 75, "symmetry": "Ag", "relative_intensity": null, "raman_active": true, "kinetic_energy": "Ba 79%"}, {"frequency_cm-1": 80, "symmetry": "Bg", "relative_intensity": null, "raman_active": true, "kinetic_energy": "F 59%, Ba 33%"}, {"frequency_cm-1": 83, "symmetry": "Au (∥ b)", "relative_intensity": 5, "raman_active": false, "kinetic_energy": "Ba 73%, F 17%"}, {"frequency_cm-1": 86, "symmetry": "Bu (⊥ b)", "relative_intensity": 4, "raman_active": false, "kinetic_energy": "Ba 37%, F 36%, Cu 22%"}, {"frequency_cm-1": 86, "symmetry": "Bg", "relative_intensity": null, "raman_active": true, "kinetic_energy": "Ba 68%, F 23%"}, {"frequency_cm-1": 88, "symmetry": "Au (∥ b)", "relative_intensity": 0, "raman_active": false, "kinetic_energy": "F 48%, Ba 35%"}, {"frequency_cm-1": 92, "symmetry": "Ag", "relative_intensity": null, "raman_active": true, "kinetic_energy": "F 60%, Ba 26%"}, {"frequency_cm-1": 95, "symmetry": "Au (∥ b)", "relative_intensity": 7, "raman_active": false, "kinetic_energy": "Ba 63%, F 24%"}, {"frequency_cm-1": 96, "symmetry": "Bu (⊥ b)", "relative_intensity": 9, "raman_active": false, "kinetic_energy": "F 56%, Ba 24%"}, {"frequency_cm-1": 103, "symmetry": "Ag", "relative_intensity": null, "raman_active": true, "kinetic_energy": "F 42%, Ba 37%, Fe 18%"}, {"frequency_cm-1": 105, "symmetry": "Bg", "relative_intensity": null, "raman_active": true, "kinetic_energy": "F 57%, Ba 26%"}, {"frequency_cm-1": 111, "symmetry": "Au (∥ b)", "relative_intensity": 0, "raman_active": false, "kinetic_energy": "F 71%, Cu 16%"}, {"frequency_cm-1": 113, "symmetry": "Bg", "relative_intensity": null, "raman_active": true, "kinetic_energy": "F 56%, Fe 24%"}, {"frequency_cm-1": 121, "symmetry": "Bu (⊥ b)", "relative_intensity": 3, "raman_active": false, "kinetic_energy": "F 60%, Cu 25%"}, {"frequency_cm-1": 124, "symmetry": "Bg", "relative_intensity": null, "raman_active": true, "kinetic_energy": "F 84%"}, {"frequency_cm-1": 126, "symmetry": "Au (∥ b)", "relative_intensity": 6, "raman_active": false, "kinetic_energy": "F 49%, Cu 35%"}, {"frequency_cm-1": 126, "symmetry": "Bu (⊥ b)", "relative_intensity": 19, "raman_active": false, "kinetic_energy": "Cu 44%, F 42%"}, {"frequency_cm-1": 130, "symmetry": "Au (∥ b)", "relative_intensity": 0, "raman_active": false, "kinetic_energy": "F 47%, Cu 33%"}, {"frequency_cm-1": 131, "symmetry": "Bu (⊥ b)", "relative_intensity": 27, "raman_active": false, "kinetic_energy": "Ba 42%, F 40%"}, {"frequency_cm-1": 131, "symmetry": "Ag", "relative_intensity": null, "raman_active": true, "kinetic_energy": "F 80%"}, {"frequency_cm-1": 135, "symmetry": "Bu (⊥ b)", "relative_intensity": 1, "raman_active": false, "kinetic_energy": "F 61%"}, {"frequency_cm-1": 136, "symmetry": "Ag", "relative_intensity": null, "raman_active": true, "kinetic_energy": "F 82%"}, {"frequency_cm-1": 142, "symmetry": "Bg", "relative_intensity": null, "raman_active": true, "kinetic_energy": "F 85%"}, {"frequency_cm-1": 145, "symmetry": "Au (∥ b)", "relative_intensity": 11, "raman_active": false, "kinetic_energy": "F 67%, Fe 18%"}, {"frequency_cm-1": 147, "symmetry": "Ag", "relative_intensity": null, "raman_active": true, "kinetic_energy": "F 58%, Fe 23%"}, {"frequency_cm-1": 149, "symmetry": "Au (∥ b)", "relative_intensity": 0, "raman_active": false, "kinetic_energy": "F 72%"}, {"frequency_cm-1": 152, "symmetry": "Au (∥ b)", "relative_intensity": 0, "raman_active": false, "kinetic_energy": "F 58%, Cu 20%, Ba 16%"}, {"frequency_cm-1": 152, "symmetry": "Bg", "relative_intensity": null, "raman_active": true, "kinetic_energy": "F 52%, Fe 27%, Ba 17%"}, {"frequency_cm-1": 152, "symmetry": "Bu (⊥ b)", "relative_intensity": 2, "raman_active": false, "kinetic_energy": "F 80%"}, {"frequency_cm-1": 157, "symmetry": "Ag", "relative_intensity": null, "raman_active": true, "kinetic_energy": "F 89%"}, {"frequency_cm-1": 161, "symmetry": "Bg", "relative_intensity": null, "raman_active": true, "kinetic_energy": "F 78%"}, {"frequency_cm-1": 166, "symmetry": "Bu (⊥ b)", "relative_intensity": 4, "raman_active": false, "kinetic_energy": "F 52%, Ca 30%, Fe 15%"}, {"frequency_cm-1": 169, "symmetry": "Ag", "relative_intensity": null, "raman_active": true, "kinetic_energy": "F 75%, Fe 17%"}, {"frequency_cm-1": 174, "symmetry": "Bg", "relative_intensity": null, "raman_active": true, "kinetic_energy": "F 86%"}, {"frequency_cm-1": 175, "symmetry": "Au (∥ b)", "relative_intensity": 4, "raman_active": false, "kinetic_energy": "F 79%"}, {"frequency_cm-1": 179, "symmetry": "Bu (⊥ b)", "relative_intensity": 3, "raman_active": false, "kinetic_energy": "F 80%"}, {"frequency_cm-1": 180, "symmetry": "Ag", "relative_intensity": null, "raman_active": true, "kinetic_energy": "F 89%"}, {"frequency_cm-1": 187, "symmetry": "Au (∥ b)", "relative_intensity": 9, "raman_active": false, "kinetic_energy": "F 74%"}, {"frequency_cm-1": 188, "symmetry": "Bg", "relative_intensity": null, "raman_active": true, "kinetic_energy": "F 65%, Ca 27%"}, {"frequency_cm-1": 190, "symmetry": "Ag", "relative_intensity": null, "raman_active": true, "kinetic_energy": "F 82%"}, {"frequency_cm-1": 193, "symmetry": "Bu (⊥ b)", "relative_intensity": 18, "raman_active": false, "kinetic_energy": "F 74%, Ca 15%"}, {"frequency_cm-1": 195, "symmetry": "Au (∥ b)", "relative_intensity": 0, "raman_active": false, "kinetic_energy": "F 85%"}, {"frequency_cm-1": 203, "symmetry": "Ag", "relative_intensity": null, "raman_active": true, "kinetic_energy": "F 93%"}, {"frequency_cm-1": 204, "symmetry": "Bg", "relative_intensity": null, "raman_active": true, "kinetic_energy": "F 80%"}, {"frequency_cm-1": 207, "symmetry": "Au (∥ b)", "relative_intensity": 0, "raman_active": false, "kinetic_energy": "F 75%, Cu 19%"}, {"frequency_cm-1": 209, "symmetry": "Bu (⊥ b)", "relative_intensity": 3, "raman_active": false, "kinetic_energy": "F 80%"}, {"frequency_cm-1": 214, "symmetry": "Bu (⊥ b)", "relative_intensity": 9, "raman_active": false, "kinetic_energy": "F 82%"}, {"frequency_cm-1": 220, "symmetry": "Bg", "relative_intensity": null, "raman_active": true, "kinetic_energy": "F 82%"}, {"frequency_cm-1": 221, "symmetry": "Au (∥ b)", "relative_intensity": 32, "raman_active": false, "kinetic_energy": "F 77%"}, {"frequency_cm-1": 222, "symmetry": "Bu (⊥ b)", "relative_intensity": 15, "raman_active": false, "kinetic_energy": "F 61%, Cu 19%"}, {"frequency_cm-1": 229, "symmetry": "Bg", "relative_intensity": null, "raman_active": true, "kinetic_energy": "F 72%, Ca 24%"}, {"frequency_cm-1": 234, "symmetry": "Bu (⊥ b)", "relative_intensity": 10, "raman_active": false, "kinetic_energy": "F 57%, Ca 23%"}, {"frequency_cm-1": 239, "symmetry": "Ag", "relative_intensity": null, "raman_active": true, "kinetic_energy": "F 80%, Ca 16%"}, {"frequency_cm-1": 248, "symmetry": "Bg", "relative_intensity": null, "raman_active": true, "kinetic_energy": "F 91%"}, {"frequency_cm-1": 249, "symmetry": "Bu (⊥ b)", "relative_intensity": 19, "raman_active": false, "kinetic_energy": "F 77%"}, {"frequency_cm-1": 254, "symmetry": "Au (∥ b)", "relative_intensity": 0, "raman_active": false, "kinetic_energy": "F 68%, Ca 18%"}, {"frequency_cm-1": 256, "symmetry": "Ag", "relative_intensity": null, "raman_active": true, "kinetic_energy": "F 79%, Fe 20%"}, {"frequency_cm-1": 263, "symmetry": "Au (∥ b)", "relative_intensity": 0, "raman_active": false, "kinetic_energy": "F 71%"}, {"frequency_cm-1": 264, "symmetry": "Ag", "relative_intensity": null, "raman_active": true, "kinetic_energy": "F 73%, Ca 21%"}, {"frequency_cm-1": 272, "symmetry": "Bg", "relative_intensity": null, "raman_active": true, "kinetic_energy": "F 75%"}, {"frequency_cm-1": 279, "symmetry": "Au (∥ b)", "relative_intensity": 2, "raman_active": false, "kinetic_energy": "F 74%, Cu 15%"}, {"frequency_cm-1": 280, "symmetry": "Bu (⊥ b)", "relative_intensity": 21, "raman_active": false, "kinetic_energy": "F 74%"}, {"frequency_cm-1": 280, "symmetry": "Bg", "relative_intensity": null, "raman_active": true, "kinetic_energy": "F 73%"}, {"frequency_cm-1": 281, "symmetry": "Ag", "relative_intensity": null, "raman_active": true, "kinetic_energy": "F 98%"}, {"frequency_cm-1": 283, "symmetry": "Bu (⊥ b)", "relative_intensity": 0, "raman_active": false, "kinetic_energy": "F 79%"}, {"frequency_cm-1": 287, "symmetry": "Au (∥ b)", "relative_intensity": 49, "raman_active": false, "kinetic_energy": "F 83%"}, {"frequency_cm-1": 290, "symmetry": "Bg", "relative_intensity": null, "raman_active": true, "kinetic_energy": "F 82%"}, {"frequency_cm-1": 291, "symmetry": "Bu (⊥ b)", "relative_intensity": 5, "raman_active": false, "kinetic_energy": "F 78%"}, {"frequency_cm-1": 293, "symmetry": "Ag", "relative_intensity": null, "raman_active": true, "kinetic_energy": "F 87%"}, {"frequency_cm-1": 294, "symmetry": "Au (∥ b)", "relative_intensity": 7, "raman_active": false, "kinetic_energy": "F 87%"}, {"frequency_cm-1": 303, "symmetry": "Bu (⊥ b)", "relative_intensity": 11, "raman_active": false, "kinetic_energy": "F 82%, Fe 15%"}, {"frequency_cm-1": 306, "symmetry": "Bg", "relative_intensity": null, "raman_active": true, "kinetic_energy": "F 88%"}, {"frequency_cm-1": 312, "symmetry": "Au (∥ b)", "relative_intensity": 6, "raman_active": false, "kinetic_energy": "F 70%, Ca 20%"}, {"frequency_cm-1": 313, "symmetry": "Ag", "relative_intensity": null, "raman_active": true, "kinetic_energy": "F 73%, Fe 17%"}, {"frequency_cm-1": 315, "symmetry": "Ag", "relative_intensity": null, "raman_active": true, "kinetic_energy": "F 87%"}, {"frequency_cm-1": 318, "symmetry": "Bg", "relative_intensity": null, "raman_active": true, "kinetic_energy": "F 81%"}, {"frequency_cm-1": 334, "symmetry": "Au (∥ b)", "relative_intensity": 5, "raman_active": false, "kinetic_energy": "F 96%"}, {"frequency_cm-1": 336, "symmetry": "Bu (⊥ b)", "relative_intensity": 28, "raman_active": false, "kinetic_energy": "F 65%, Ca 19%"}, {"frequency_cm-1": 339, "symmetry": "Bg", "relative_intensity": null, "raman_active": true, "kinetic_energy": "F 86%"}, {"frequency_cm-1": 342, "symmetry": "Ag", "relative_intensity": null, "raman_active": true, "kinetic_energy": "F 89%"}, {"frequency_cm-1": 350, "symmetry": "Au (∥ b)", "relative_intensity": 1, "raman_active": false, "kinetic_energy": "F 89%"}, {"frequency_cm-1": 352, "symmetry": "Bu (⊥ b)", "relative_intensity": 8, "raman_active": false, "kinetic_energy": "F 88%"}, {"frequency_cm-1": 353, "symmetry": "Ag", "relative_intensity": null, "raman_active": true, "kinetic_energy": "F 98%", "motion": "stretches Fe–F"}, {"frequency_cm-1": 362, "symmetry": "Bg", "relative_intensity": null, "raman_active": true, "kinetic_energy": "F 93%", "motion": "stretches Fe–F"}, {"frequency_cm-1": 381, "symmetry": "Bu (⊥ b)", "relative_intensity": 9, "raman_active": false, "kinetic_energy": "F 66%, Fe 17%"}, {"frequency_cm-1": 386, "symmetry": "Ag", "relative_intensity": null, "raman_active": true, "kinetic_energy": "F 95%", "motion": "stretches Fe–F"}, {"frequency_cm-1": 388, "symmetry": "Au (∥ b)", "relative_intensity": 2, "raman_active": false, "kinetic_energy": "F 73%, Fe 16%", "motion": "stretches Fe–F and Cu–F"}, {"frequency_cm-1": 398, "symmetry": "Bg", "relative_intensity": null, "raman_active": true, "kinetic_energy": "F 91%"}, {"frequency_cm-1": 399, "symmetry": "Au (∥ b)", "relative_intensity": 6, "raman_active": false, "kinetic_energy": "F 94%", "motion": "stretches Fe–F"}, {"frequency_cm-1": 417, "symmetry": "Ag", "relative_intensity": null, "raman_active": true, "kinetic_energy": "F 80%, Fe 20%", "motion": "stretches Fe–F"}, {"frequency_cm-1": 417, "symmetry": "Bu (⊥ b)", "relative_intensity": 13, "raman_active": false, "kinetic_energy": "F 90%", "motion": "stretches Fe–F"}, {"frequency_cm-1": 419, "symmetry": "Bg", "relative_intensity": null, "raman_active": true, "kinetic_energy": "F 74%, Fe 26%", "motion": "stretches Fe–F"}, {"frequency_cm-1": 450, "symmetry": "Bu (⊥ b)", "relative_intensity": 14, "raman_active": false, "kinetic_energy": "F 78%, Fe 19%", "motion": "stretches Fe–F"}, {"frequency_cm-1": 452, "symmetry": "Au (∥ b)", "relative_intensity": 72, "raman_active": false, "kinetic_energy": "F 77%, Fe 22%", "motion": "stretches Fe–F"}, {"frequency_cm-1": 454, "symmetry": "Ag", "relative_intensity": null, "raman_active": true, "kinetic_energy": "F 78%, Fe 22%", "motion": "stretches Fe–F"}, {"frequency_cm-1": 472, "symmetry": "Bg", "relative_intensity": null, "raman_active": true, "kinetic_energy": "F 86%", "motion": "stretches Fe–F"}, {"frequency_cm-1": 474, "symmetry": "Bu (⊥ b)", "relative_intensity": 87, "raman_active": false, "kinetic_energy": "F 77%, Fe 21%", "motion": "stretches Fe–F"}, {"frequency_cm-1": 485, "symmetry": "Au (∥ b)", "relative_intensity": 0, "raman_active": false, "kinetic_energy": "F 72%, Fe 17%", "motion": "stretches Fe–F and Cu–F"}, {"frequency_cm-1": 506, "symmetry": "Bu (⊥ b)", "relative_intensity": 100, "raman_active": false, "kinetic_energy": "F 67%, Fe 33%", "motion": "stretches Fe–F"}, {"frequency_cm-1": 508, "symmetry": "Au (∥ b)", "relative_intensity": 3, "raman_active": false, "kinetic_energy": "F 67%, Fe 31%", "motion": "stretches Fe–F"}, {"frequency_cm-1": 512, "symmetry": "Bg", "relative_intensity": null, "raman_active": true, "kinetic_energy": "F 66%, Fe 34%", "motion": "stretches Fe–F"}, {"frequency_cm-1": 514, "symmetry": "Ag", "relative_intensity": null, "raman_active": true, "kinetic_energy": "F 68%, Fe 32%", "motion": "stretches Fe–F"}, {"frequency_cm-1": 515, "symmetry": "Bu (⊥ b)", "relative_intensity": 22, "raman_active": false, "kinetic_energy": "F 69%, Cu 30%", "motion": "stretches Cu–F"}, {"frequency_cm-1": 524, "symmetry": "Ag", "relative_intensity": null, "raman_active": true, "kinetic_energy": "F 92%", "motion": "stretches Fe–F"}, {"frequency_cm-1": 530, "symmetry": "Bg", "relative_intensity": null, "raman_active": true, "kinetic_energy": "F 95%", "motion": "stretches Fe–F"}, {"frequency_cm-1": 535, "symmetry": "Au (∥ b)", "relative_intensity": 8, "raman_active": false, "kinetic_energy": "F 95%", "motion": "stretches Fe–F"}, {"frequency_cm-1": 535, "symmetry": "Bu (⊥ b)", "relative_intensity": 0, "raman_active": false, "kinetic_energy": "F 96%", "motion": "stretches Fe–F"}, {"frequency_cm-1": 539, "symmetry": "Ag", "relative_intensity": null, "raman_active": true, "kinetic_energy": "F 85%", "motion": "stretches Fe–F"}, {"frequency_cm-1": 549, "symmetry": "Bg", "relative_intensity": null, "raman_active": true, "kinetic_energy": "F 76%, Fe 20%", "motion": "stretches Fe–F"}, {"frequency_cm-1": 564, "symmetry": "Au (∥ b)", "relative_intensity": 0, "raman_active": false, "kinetic_energy": "F 67%, Cu 18%", "motion": "stretches Cu–F and Fe–F"}]}, "ground_state": {"method": "r²SCAN+U", "program": "dft", "energy_above_hull_meV_per_atom": 0, "magnetic_order": "ferrimagnetic", "kind_of_order_is_decided_in_this_method": false}, "notes_on_the_results": {"notes": ["The second strongest line, at 474 cm⁻¹, is 87% as strong as the strongest, so a small error could make them change places.", "The Born charges, as means over directions and each element's atoms, are 2.70 for Ba, 2.49 for Ca, 2.09 for Cu, 3.27 for Fe and −1.18 for F. A line's dipole needn't follow from the mean Born charges, since their principal values run from −1.80 to −0.62 for F.", "The remaining notes are on the crystal's structure and ground state.", "The magnetic order is undecided, since the lowest states are too close to rank with confidence.", "The crystal has moments on Cu, which has no U, and in our tests on such compounds the gap in r²SCAN+U was typically a third of HSE06's."]}, "run_times": {"this_property": ["r²SCAN+U finite-difference Γ-point phonons with their ground state (40 atoms, 30 k-points, spin-polarised): 1.9 h on 16 vCPUs (AMD EPYC).", "r²SCAN+U single point with Berry-phase polarisation, 61 runs (40 atoms, 72 k-points, spin-polarised): 6.6 to 13 min each on 16 vCPUs (AMD EPYC), summing to 11 h.", "HSE06 single point (40 atoms, 12 k-points, spin-polarised): 2.1 min on 16 vCPUs (AMD EPYC).", "HSE06 DFPT permittivity and Born charges with their ground state (40 atoms, 12 k-points, spin-polarised): 41 min on 32 vCPUs (AMD EPYC).", "Together these used 224 vCPU-hours."]}}